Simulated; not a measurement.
{"formula": "Sr6NiZn", "space_group": "Amm2", "property": "orbital make-up of the electronic states", "method": {"name": "r²SCAN, with Löwdin's projections of the states", "program": "our DFT code", "known_error": "In our tests on 61 crystals, our DFT code and VASP agreed within 0.05 eV on a centre and 1 point on a share nine times in ten, but another choice of orbitals often changes a share by 10 to 60% of itself, and typically moves a centre by 0.1 eV, or by 0.3 for an early metal's d and 0.7 for a metal's p."}, "notes": ["Our DFT code projects the states on free atoms' orbitals, made orthogonal by Löwdin's method, and our own script averages over energy, so counts and shares are approximate."], "caution": "Some of these results are doubtful; see the notes after them.", "structure": {"cell": {"a": 4.259, "b": 11.62, "c": 14.557}, "sites": [["Sr", "2a", 0, 0, 0], ["Sr", "2b", 0.5, 0, 0.2443], ["Sr", "4d", 0, 0.1835, 0.7498], ["Sr", "4e", 0.5, 0.1718, 0.5023], ["Ni", "2a", 0, 0, 0.6017], ["Zn", "2b", 0.5, 0, 0.6724]], "relaxed_in": "r²SCAN", "starting_structure": "a calculated one from the Alexandria database"}, "values": {"filled_shells": null, "shares_at_the_fermi_level_percent": null}, "ground_state": {"method": "r²SCAN", "program": "our DFT code", "energy_above_hull_meV_per_atom": 68, "magnetic_order": "ferromagnetic", "kind_of_order_is_decided_in_this_method": false}, "notes_on_the_results": {"notes": ["A run for this analysis departs from the ground state's: a moment differs by 0.26 μB. So one of the two isn't converged, or they are in different states. For that reason its figures, which follow, don't count as the crystal's values. Filled states per atom, of the shells that this analysis covers, with their centre, and in brackets their mean energies around the 10% and the 90% mark: Ni 3d, 9.2 electrons at −1.44 eV (−1.93 to −0.95); Zn 3d, 10.0 electrons at −7.38 eV (−7.45 to −7.33). Energies are from the Fermi level, and states are counted down to −12 eV, or −17 for Zn 3d. A shell may have gaps between its marks, and a little weight in a distant band can pull either one far out.", "A run for this analysis departs from the ground state's: a moment differs by 0.26 μB. So one of the two isn't converged, or they are in different states. For that reason its figures, which follow, don't count as the crystal's values. States at the Fermi level, per eV and per atom of each element: Sr 4d 0.764, Ni 3d 0.327 and Zn 3d 0.007. So the states there are 70% Sr 4d, 5% Ni 3d and 25% in other orbitals. The d shell of Sr is wide enough to take in part of its neighbours' states, so its share can be too high. All the states, of both spins, per eV and atom: 0.818 at the Fermi level. Below it they average 0.825 over 0.3 eV and 1.073 over 1.5 eV, and above it 0.816 and 1.262. Within 1.5 eV of the Fermi level, and averaged over about 0.1 eV, that density is highest (2.20) at −1.35 eV, and stays above half of that from −1.73 to −1.12 eV, which reaches beyond those 1.5 eV. It is lowest (0.64) at −0.05 eV.", "The remaining notes are on the crystal's structure and ground state.", "The magnetic order is undecided, since no order with opposed spins was tried. DFT often gives a metal weak moments that the real one lacks, so this one's may not be real."]}, "run_times": {"this_property": ["Our DFT code, r²SCAN single point with density of states, 8 runs (8 atoms, 1,024-point k-mesh for the density of states, spin-polarised): from 4.7 min to 11 min (both of those: 128 k-points) on 16 vCPUs (AMD EPYC), summing to 65 min.", "Of these, the runs added for the analysis of the shells (methods run: r²SCAN) used 8.5 vCPU-hours.", "Of these, the runs added for the analysis of the Fermi level (methods run: r²SCAN) used 9.0 vCPU-hours.", "A calculation may also rest on runs that weren't added for it."]}}